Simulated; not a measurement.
{"formula": "NiPt5", "space_group": "C2/m", "property": "electric field gradients and quadrupole couplings", "method": {"name": "r²SCAN", "program": "our DFT code", "known_error": "These runs use our DFT code's usual PAW data, as the ground state did."}, "notes": ["The gradients are for atoms at rest. Vzz is the tensor's principal value of largest size. A coupling is the size of eQVzz/h, for the isotope's tabulated quadrupole moment Q (Stone, IAEA, INDC(NDS)-0833, 2021). A site's number counts its element's sites in the structure's order.", "Spin–orbit coupling is left out, which can move the gradients at and beside Pt. In our tests it moved some heavy elements' by next to nothing, and Bi's in Bi₂Se₃ by over half.", "The gradients are those of the magnetic state, whose order, uneven filling of the orbitals or slight distortion can give a site a gradient or an asymmetry that the structure's symmetry forbids. Where it makes a site's atoms differ, the largest is given. An NQR line leaves out the hyperfine field of that order, which would split it.", "The remaining notes are on the crystal's structure and ground state.", "r²SCAN can give a metal moments that are too large, or that the real one lacks, and can choose the wrong order."], "caution": "Some of these results are doubtful; see the notes after them.", "structure": {"cell": {"a": 4.778, "b": 8.291, "c": 4.737, "beta": 109.5}, "sites": [["Ni", "2a", 0, 0, 0], ["Pt", "2d", 0, 0.5, 0.5], ["Pt", "4g", 0, 0.334, 0], ["Pt", "4h", 0, 0.1634, 0.5]], "relaxed_in": "r²SCAN", "starting_structure": "a calculated one from the Alexandria database"}, "values": {"sites": {"Ni": {"Vzz_1e21_V_per_m2": -3.43, "asymmetry": 0.02, "isotope": "61Ni", "quadrupole_coupling_size_MHz": 13.4, "highest_NQR_line_MHz": 6.71}, "Pt1": {"Vzz_1e21_V_per_m2": -4.26, "asymmetry": 0.28, "Vzz_axis": "at 55° to its shortest bond (to Pt)"}, "Pt2": {"Vzz_1e21_V_per_m2": 0.71, "asymmetry": 0.93, "Vzz_axis": "at 80° to its shortest bond (to Pt)"}, "Pt3": {"Vzz_1e21_V_per_m2": 1.78, "asymmetry": 0.4, "Vzz_axis": "at 90° to its shortest bond (to Pt)"}}}, "ground_state": {"method": "r²SCAN", "program": "our DFT code", "energy_above_hull_meV_per_atom": 21, "magnetic_order": "ferromagnetic"}, "notes_on_the_results": {"notes": ["At Pt2, a coarser mesh of k-points changes the gradient by 9%.", "By Löwdin's projections in our DFT code, Pt1's d orbitals hold 8.94 electrons, and dxy + dx²−y² − (dxz + dyz)/2 − dz² is +0.02, with z along the axis of Vzz; Pt2's d orbitals hold 8.99 electrons, and dxy + dx²−y² − (dxz + dyz)/2 − dz² is 0.00, with z along the axis of Vzz; Pt3's d orbitals hold 8.96 electrons, and dxy + dx²−y² − (dxz + dyz)/2 − dz² is −0.03, with z along the axis of Vzz. These counts move charge from anions to cations, so they compare only between sites with like neighbours, and to about 0.03 electron. A positive imbalance makes Vzz more positive, but uneven p orbitals, which aren't counted, often outweigh it.", "The gradient at Pt1, Pt2 and Pt3 is what is left of large parts that cancel.", "The gradient at Ni is less sure than the known error says. In our repeats of gradients over 0.3 × 10²¹ V/m² that passed our other checks, our DFT code's and VASP's sizes differed by over a quarter at 17 of 48 sites of Ni, against 4% of the sites of most other elements.", "At Ni, a coarser mesh of k-points may change the gradient by up to a quarter, or by 0.04 × 10²¹ V/m² where it is small.", "We haven't compared a gradient at Pt1, Pt2 and Pt3 with measurement, so the known error doesn't cover it.", "Where the asymmetry is near 1, Vzz's sign and axis say little.", "The remaining notes are on the crystal's structure and ground state.", "Another structure of this formula, one from Alexandria in space group Cmmm, lies 21 meV per atom below the crystal."]}, "run_times": {"this_property": ["Our DFT code, r²SCAN single point with electric field gradients (6 atoms, 4,500 k-points, spin-polarised): 1.9 min on 16 vCPUs (Intel Xeon).", "Our DFT code, r²SCAN single point with electric field gradients on a coarser k-mesh as a check (6 atoms, 2,366 k-points, spin-polarised): 2.7 min on 16 vCPUs (Intel Xeon).", "Our DFT code, r²SCAN single point (6 atoms, 972 k-points, spin-polarised): 4.8 min on 16 vCPUs (AMD EPYC).", "Together these used 2.5 vCPU-hours."]}}